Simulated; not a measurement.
{"formula": "C2H8NO3P", "space_group": "P2_12_12_1", "property": "band gap", "method": {"name": "HSE06, without phonons or spin–orbit coupling, but for the values that name the coupling", "program": "dft", "known_error": "In our tests on crystals of molecules or rare-gas atoms, HSE06's gap was 2 to 4.6 eV narrower than our G₀W₀'s and 3.8 narrower than one measured band gap, though 0.3 above one edge of absorption."}, "notes": ["HSE06's band edges were sought on its k-mesh, at points where the ground state's bands lie at or near their edges, and where its own levels pointed to a narrower gap. So a place that symmetry doesn't fix is usually taken from those bands, and is only rough.", "Coordinates of k are in the reciprocal axes of the conventional cell."], "structure": {"cell": {"a": 4.787, "b": 10.084, "c": 10.487}, "sites": [["C", "4a", 0.1228, 0.1979, 0.3503], ["C", "4a", 0.2382, 0.2147, 0.2164], ["H", "4a", 0.0314, 0.5106, 0.8664], ["H", "4a", 0.0265, 0.8477, 0.3875], ["H", "4a", 0.0334, 0.7883, 0.7184], ["H", "4a", 0.1047, 0.705, 0.1491], ["H", "4a", 0.1578, 0.4188, 0.2312], ["H", "4a", 0.1836, 0.1012, 0.3877], ["H", "4a", 0.206, 0.2737, 0.4142], ["H", "4a", 0.177, 0.6292, 0.5969], ["P", "4a", 0.1273, 0.0814, 0.1086], ["O", "4a", 0.1617, 0.1287, 0.9732], ["O", "4a", 0.1624, 0.5371, 0.3545], ["O", "4a", 0.1696, 0.0368, 0.6434], ["N", "4a", 0.1642, 0.3466, 0.1603]], "relaxed_in": "r²SCAN+rVV10", "starting_structure": "a measured one from the Crystallography Open Database"}, "values": {"band_gap_eV": 7.5, "gap_type": "indirect", "valence_top_at": "near k = (0.43, 0, 0)", "conduction_bottom_at": "Γ", "least_direct_gap_eV": 7.58, "least_direct_gap_at": "Γ", "band_gap_with_spin_orbit_eV": 7.5}, "ground_state": {"method": "r²SCAN+rVV10", "program": "dft", "energy_above_hull_meV_per_atom": 70, "band_gap_eV": 6.32, "magnetic_order": "none"}, "notes_on_the_results": {"notes": ["Spin–orbit coupling doesn't change the gap in r²SCAN on this structure, and so is taken not to change HSE06's."]}, "run_times": {"this_property": ["HSE06 single point with band energies (60 atoms, 12 k-points, bands at 6 k-points): 31 s on 16 vCPUs (AMD EPYC).", "r²SCAN single point (60 atoms, 24 k-points): 30 s on 4 vCPUs (Intel Xeon).", "r²SCAN single point (60 atoms, 84 k-points): 23 s on 16 vCPUs (Intel Xeon).", "r²SCAN single point with band energies, 3 runs (60 atoms, 24 k-points): from 13 s (bands at 9 k-points) to 28 s (bands at 59 k-points) on 16 vCPUs (AMD EPYC), summing to 54 s.", "r²SCAN+SOC single point with band energies (60 atoms, 24 k-points, with a search for the band edges over many further k-points): 2.4 min on 16 vCPUs (AMD EPYC).", "Together these used 69 vCPU-minutes.", "Of these, the runs added for a study of the band edges with spin–orbit coupling (methods run: r²SCAN, r²SCAN+SOC) used 61 vCPU-minutes.", "A calculation may also rest on runs that weren't added for it."]}}